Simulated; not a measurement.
{"formula": "CsTl2CdCl5", "space_group": "I4/mcm", "property": "electric field gradients and quadrupole couplings", "method": {"name": "r²SCAN+rVV10", "program": "dft", "known_error": "In our tests on 74 crystals, 83 quadrupole couplings of various elements lay typically 10% from the measured ones, and within 25% four times in five, though small ones can be far off."}, "notes": ["The gradients are for atoms at rest. Vzz is the tensor's principal value of largest size. A coupling is the size of eQVzz/h, for the isotope's tabulated quadrupole moment Q (Stone, IAEA, INDC(NDS)-0833, 2021). A site's number counts its element's sites in the structure's order.", "Spin–orbit coupling is left out, which can move the gradients at and beside Tl. In our tests it moved some heavy elements' by next to nothing, and Bi's in Bi₂Se₃ by over half.", "We haven't compared a gradient at Tl with measurement, so the known error doesn't cover it.", "The remaining notes are on the crystal's structure and ground state.", "Without spin–orbit coupling, the gap in r²SCAN+rVV10 of a halide of Tl or Pb is typically about 10% too narrow."], "values": {"sites": {"Cs": {"Vzz_1e21_V_per_m2": -1.62, "asymmetry": 0.0, "isotope": "133Cs", "quadrupole_coupling_size_MHz": 0.134, "highest_NQR_line_MHz": 0.029}, "Tl": {"Vzz_1e21_V_per_m2": -7.97, "asymmetry": 0.41}, "Cd": {"Vzz_1e21_V_per_m2": -3.84, "asymmetry": 0.0}, "Cl1": {"Vzz_1e21_V_per_m2": -3.55, "asymmetry": 0.0, "Vzz_axis": "along c", "isotope": "35Cl", "quadrupole_coupling_size_MHz": 7.01, "highest_NQR_line_MHz": 3.5}, "Cl2": {"Vzz_1e21_V_per_m2": 11.2, "asymmetry": 0.08, "Vzz_axis": "towards a neighbouring Cd", "isotope": "35Cl", "quadrupole_coupling_size_MHz": 22.1, "highest_NQR_line_MHz": 11.1}}}, "structure": {"cell": {"a": 8.457, "c": 15.054}, "sites": [["Cs", "4a", 0, 0, 0.25], ["Tl", "8h", 0.1575, 0.6575, 0], ["Cd", "4b", 0, 0.5, 0.25], ["Cl", "4c", 0, 0, 0], ["Cl", "16l", 0.1595, 0.6595, 0.3537]], "relaxed_in": "r²SCAN+rVV10", "starting_structure": "a calculated one from the Alexandria database"}, "ground_state": {"method": "r²SCAN+rVV10", "program": "dft", "energy_above_hull_meV_per_atom": 29, "magnetic_order": "none"}, "notes_on_the_results": {"notes": ["By Löwdin's projections, Cl1's p orbital along the axis of Vzz holds 1.88 electrons, and the two across it 1.80 each on average; Cl2's p orbital along the axis of Vzz holds 1.76 electrons, and the two across it 1.88 each on average. These counts move charge from anions to cations, so they compare only between sites with like neighbours, and to about 0.03 electron. In our tests an imbalance of under 0.2 electron followed the gradient poorly."]}, "run_times": {"this_property": ["r²SCAN+rVV10 single point with electric field gradients (18 atoms, 75 k-points): 50 s on 4 vCPUs (Intel Xeon).", "r²SCAN+rVV10 single point (18 atoms, 75 k-points): 57 s on 4 vCPUs (Intel Xeon).", "Together these used 7.1 vCPU-minutes."]}}